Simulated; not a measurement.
{"title": "On bare CoO(100), one Co atom takes 1 hfac", "sort": "removal by an acid", "process": "A model of a step in thermal atomic layer etching. Materials and reagents are varied systematically, so this pair needn't be a known or workable etch.", "surface": "bare CoO(100). The reacting atom is one of the top Co atoms, chosen for its low coordination. It starts with 5 O as neighbours.", "notation": "Each energy is that of its equation's right side less the left, so it's negative where energy is released. What isn't in square brackets is a gas. hfac is hexafluoroacetylacetonate.", "series": [{"series": "On oxides, a metal atom takes 1 hfac", "what_changes": "the surface", "here": "bare CoO(100)"}, {"series": "On the (100) face of a rock-salt oxide, a metal atom takes 1 hfac", "what_changes": "the compound", "here": "CoO"}, {"series": "On bare CoO(100), one Co atom takes 1 of an anionic ligand", "what_changes": "the ligand", "here": "hfac"}, {"series": "On bare CoO(100), one Co atom takes one hfac after another", "what_changes": "their number", "here": 1}], "method": {"slab": "The slab was cut from the crystal, at r²SCAN+rVV10's lattice, as a stoichiometric and nonpolar one whose ending the learned potential PET-MAD chose. Both its sides were relaxed in r²SCAN+rVV10 before its lowest atoms were held. Its ions start in high spin, in an antiferromagnetic order. The searches for lower electronic states keep that order, and no Hubbard U is used. For this record DFT relaxed all but the 32 held atoms of the slab's 128 (Co₆₄O₆₄), in a periodic cell of 11.94 by 12.27 Å at 76° (1.42 nm²) that is 25 Å high.", "dft": "Plane-wave PAW DFT in our DFT code, with a cutoff of 570 eV (around which the plane waves fade out), the Γ point alone, Gaussian smearing of 0.02 eV and a dipole correction. Each gas is one molecule in a box, at the same cutoff. Structures were converged on r²SCAN+rVV10's own forces, to 0.03 eV/Å unless a doubt says otherwise, by our optimiser, in which a learned potential only chooses the next point. Each energy is then a single point with a search for lower electronic states, magnetic ones included. The values in HSE06-D3(BJ), rev-vdW-DF2 and RPBE are such single points on r²SCAN+rVV10's structures, and not those methods' own minima or saddles. RPBE has no dispersion term, so can put a state that dispersion binds, as it does a large adsorbed molecule, far too high.", "search": "Each changed surface was searched with the potential PET-MAD-S 1.6, learned from r²SCAN without spin, with D3(BJ) added, in 432 relaxations from random starts, short hot dynamics, ligands placed anew, hops of anions and hops of protons. That potential was shown Mg in place of Co, and Zn for the reacting atom. The lowest forms were then annealed and ranked again by a second learned potential, for further starts. Only forms in which every ligand is whole and bonded to the reacting atom, and no other metal atom has moved by over 1.6 Å, were counted. Those counts include a deeper search, from new starts and with more moves of anions, for the surface with 1 hfac on its Co atom and 1 H on its O atoms. Molecules' shapes and spins were searched with the learned potential OrbMol-v2. DFT relaxed the lowest one or few of each, and its own lowest is given. A lower form may exist."}, "known_errors": ["This sort missed our check against whether acetylacetone etches oxide powders continuously, a little or not at all, which tests only an order. Over 9 cases, the energy of an atom's whole removal from one flat face in r²SCAN+rVV10 put 7 of 20 like pairs (35%) in the measured order, where the mark was 75% and chance gives 50%. So these energies alone don't tell which oxides an acid etches. No other acid was tested. Split afterwards, 4 of 6 pairs of one valence were right, but only 3 of the other 14. The likely reason is that these energies lack the entropy of the gas that is used up, and so favour a metal that takes more ligands.", "A search with twice the effort and another seed led DFT to a form of one of the changed surfaces over 0.1 eV lower in 11 of 46 repeated cases (by up to 1.33 eV). Those repeats were made without any deeper search. On halides, slabs with 1.5 to 2.1 times the atoms changed 12 cases' energies by 0.076 eV on average (2.1% of their mean size), and by at most 0.22. VASP, on the same structures and where it found the same total moments, changed 26 cases' energies by 0.035 eV on average (1.3% of their mean size), and by at most 0.18. A finer k-mesh changed 24 cases' energies by 0.007 eV on average (0.2% of their mean size), and by at most 0.08.", "With two or more ligands on the atom, one search alone can miss a far lower form. ", "Molecules and crystals passed our check of the changes between like cases, against measured or tabulated enthalpies, which include the vibrations that these energies lack. r²SCAN+rVV10's mean errors, with their shares of the enthalpies' mean size, were 0.17 eV (5%) for 19 sublimations of halides, 0.10 eV (9%) for 13 gaseous dimers and adducts, 0.31 eV (33%) for 9 gas reactions that each exchange two to four F for Cl (half of it from InF₃ alone) and 0.33 eV (35%) for 4 reactions that form gaseous acetylacetonates. In the first two groups its values mostly lie above the enthalpies. On r²SCAN+rVV10's structures the four shares were 4, 8, 50 and 52% in HSE06-D3(BJ); 11, 10, 39 and 46% in rev-vdW-DF2; 43, 42, 41 and 53% in RPBE; 4, 5, 35 and 24% in ωB97M-V.", "Energies are electronic ones, extrapolated to no smearing, with no zero-point, thermal or entropy terms and no spin–orbit coupling. They hold for this slab and coverage, and the slab's size wasn't varied for this case.", "These are differences between minima. No barrier was calculated, nor any decomposition of the ligands, and each gas is the one written molecule, though some would condense or form larger ones."], "values": [{"quantity": "energy to take up the last ligand from its acid", "definition": "[the starting surface] + Hhfac → [the surface with 1 hfac on its Co atom and 1 H on its O atoms]", "eV": {"r²SCAN+rVV10": -2.08, "HSE06-D3(BJ)": -1.63, "rev-vdW-DF2": -1.51}}], "notes": ["In rev-vdW-DF2 a slab has next to no gap where r²SCAN+rVV10 gives it one, so those values are less sure.", "HSE06-D3(BJ)'s values are less sure, since the program warned of the starting surface and the surface with 1 hfac on its Co atom and 1 H on its O atoms (dispersion reference change).", "D3's coefficients for Co switch near these structures, by a step of about 0.08 eV for each such atom, so HSE06-D3(BJ)'s values, and any that build on them, are less sure."], "states": {"about": "All of these are r²SCAN+rVV10's, unless a key names another method. An atom's number is its place in the cell, and a bonded neighbour is any atom within about 1.3 times the sum of the covalent radii. Atoms' moments are Hirshfeld's. A slab's gap and edges are those of the whole thin slab at its k-points, surface states and underside included, so they aren't the material's own. The dipole is the whole cell's, and is positive where its positive end is on top. Numbers differ from state to state. Positions are those of the reacting atom, its ligands and their bonded neighbours, or of the atoms around a vacancy, with the vacuum along +z.", "each": [{"state": "the starting surface", "formula": "Co₆₄O₆₄", "bonded_neighbours_Å": {"Co55": "O103 2.09, O106 2.09, O81 2.10, O108 2.12, O105 2.12"}, "bonds_that_tie_it_to_the_surface_Å": {"Co55": [2.09, 2.09, 2.1, 2.12, 2.12]}, "bader_charges_e": {"Co55": 1.3}, "moments_muB": {"cell": 0.0, "Co55": 2.58, "sizes on the other Co": "2.53 to 2.58"}, "gap_eV": {"r²SCAN+rVV10": 1.05, "HSE06-D3(BJ)": 3.11}, "band_edges_from_the_vacuum_eV": {"r²SCAN+rVV10": {"highest_filled": -4.02, "lowest_empty": -2.96}, "HSE06-D3(BJ)": {"highest_filled": -5.07, "lowest_empty": -1.96}}, "dipole_e_Å": -0.01, "positions_Å": "Co55 2.99 6.04 12.30; O81 2.99 5.98 10.21; O103 1.49 7.51 12.33; O105 1.49 4.53 12.33; O106 4.48 7.51 12.33; O108 4.48 4.53 12.33"}, {"state": "the surface with 1 hfac on its Co atom and 1 H on its O atoms", "formula": "Co₆₄C₅H₂O₆₆F₆", "other_starts_relaxed_by_dft_lie_higher_by_eV": [0.05, 0.05, 0.06, 0.14], "bonded_neighbours_Å": {"Co55": "O103 2.05, O106 2.11, O81 2.14, O105 2.17, O130 2.19", "H129": "O108 0.98"}, "bonds_that_tie_it_to_the_surface_Å": {"Co55": [2.05, 2.11, 2.14, 2.17]}, "ligands'_bonds_to_metal_atoms_Å": ["hfac: O130–Co55 2.19, O142–Co61 2.21"], "rise_from_its_starting_place_Å": 0.1, "bader_charges_e": {"Co55": 1.35, "O130": -1.21, "O142": -1.21, "sum over the ligands": -0.93}, "moments_muB": {"cell": 0.0, "Co55": 2.57, "sizes on the other Co": "2.53 to 2.58"}, "gap_eV": {"r²SCAN+rVV10": 0.83, "HSE06-D3(BJ)": 2.33}, "band_edges_from_the_vacuum_eV": {"r²SCAN+rVV10": {"highest_filled": -4.39, "lowest_empty": -3.56}, "HSE06-D3(BJ)": {"highest_filled": -5.48, "lowest_empty": -3.15}}, "dipole_e_Å": -0.31, "positions_Å": "Co55 2.94 6.10 12.40; Co61 6.04 2.97 12.42; O81 3.00 5.98 10.27; O103 1.48 7.54 12.31; O105 1.48 4.50 12.29; O106 4.52 7.49 12.32; O108 4.53 4.51 12.42; H129 4.52 4.66 13.39; O130 3.22 5.40 14.47; C131 2.56 4.39 14.78; C132 1.10 4.62 15.22; F133 0.25 3.63 14.83; F134 0.60 5.78 14.74; F135 1.03 4.69 16.55; C136 2.99 3.04 14.86; C137 4.32 2.56 14.80; C138 4.47 1.08 15.23; F139 3.45 0.29 14.80; F140 4.49 0.99 16.56; F141 5.62 0.54 14.78; O142 5.37 3.16 14.52; H143 2.24 2.33 15.18"}, {"state": "Hhfac", "formula": "C₅H₂O₂F₆", "bonded_neighbours_Å": {"H1": "O14 1.01"}, "bader_charges_e": {"H1": 0.65, "O14": -1.16}}]}, "run_times": ["r²SCAN+rVV10 relaxation in our DFT code, with the learned potential PET-MAD choosing the steps, 6 runs (128 to 143 atoms): 1,036 to 5,088 s each on 16 vCPUs (AMD EPYC, Intel Xeon).", "r²SCAN+rVV10 single point in our DFT code, with a search for lower electronic states, 6 runs (128 to 143 atoms): 737 to 6,094 s each on 16 vCPUs (AMD EPYC, AMD EPYC 9755, Intel Xeon).", "search for low forms with the learned potential PET-MAD and D3(BJ), 4 runs (129 to 143 atoms): 1,459 to 3,579 s each on 16 vCPUs (AMD EPYC).", "search for low forms with the learned potential PET-MAD and D3(BJ) (128 atoms): 2,340 s on 32 vCPUs (AMD EPYC).", "rev-vdW-DF2 single point in our DFT code, with a search for lower electronic states, 2 runs (128 to 143 atoms): 273 to 551 s each on 16 vCPUs (AMD EPYC, AMD EPYC 9755).", "RPBE single point in our DFT code, with a search for lower electronic states, 2 runs (128 to 143 atoms): 866 to 991 s each on 16 vCPUs (AMD EPYC, Intel Xeon 6975P-C).", "HSE06-D3(BJ) single point in our DFT code, with a search for lower electronic states (128 atoms): 78 s on one H200.", "anneals by molecular dynamics, and relaxations with a learned potential, and not DFT (143 atoms): 140 s on one shared H100.", "HSE06-D3(BJ) single point in our DFT code, with a search for lower electronic states (143 atoms): 186 s on one H100.", "search for a molecule's low forms with the learned potential OrbMol-v2 (15 atoms): 82 s on 8 vCPUs (AMD EPYC).", "r²SCAN+rVV10 relaxation of a molecule in our DFT code, with the learned potential OrbMol-v2 choosing the steps (15 atoms): 27 s on 16 vCPUs (AMD EPYC).", "r²SCAN+rVV10 single point of a molecule in our DFT code, with a search for lower electronic states (15 atoms): 29 s on 16 vCPUs (AMD EPYC).", "rev-vdW-DF2 single point of a molecule in our DFT code, with a search for lower electronic states (15 atoms): 20 s on 16 vCPUs (AMD EPYC).", "RPBE single point of a molecule in our DFT code, with a search for lower electronic states (15 atoms): 13 s on 16 vCPUs (AMD EPYC).", "HSE06-D3(BJ) single point of a molecule in our DFT code, with a search for lower electronic states (15 atoms): 19 s on one H200.", "ωB97M-V single point of a molecule in our DFT code, with a search for lower electronic states (15 atoms): 22 s on one H200."]}